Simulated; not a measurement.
{"formula": "Sr2MgIn4Ga3", "space_group": "P-4m2", "property": "Bader charges", "method": {"name": "r²SCAN, with Bader's analysis of the density", "program": "our DFT code", "known_error": "In our tests on over 100 crystals, our DFT code's and VASP's mean charges of an element differed by 0.01 e in the median, and by about 0.3 e at most, in perchlorates, where our DFT code's match a calculation with all the electrons."}, "notes": ["Sites are numbered by element in the order of the structure's list, and are given only where an element's atoms differ by 0.05 e or more.", "A Bader charge is not an oxidation state: in a salt it's usually smaller, and in an alloy it also counts how the atoms share the space.", "Our own script averages the atoms' charges, and gives any maximum of the density on a bond between two like atoms of a non-metal or metalloid to those atoms.", "Electrons between the atoms, as in an electride, count as an atom's unless the density has a maximum there."], "structure": {"cell": {"a": 4.639, "c": 11.812}, "sites": [["Sr", "2g", 0, 0.5, 0.2566], ["Mg", "1a", 0, 0, 0], ["In", "1c", 0.5, 0.5, 0.5], ["In", "1d", 0, 0, 0.5], ["In", "2g", 0, 0.5, 0.8607], ["Ga", "1b", 0.5, 0.5, 0], ["Ga", "2g", 0, 0.5, 0.6358]], "relaxed_in": "r²SCAN", "starting_structure": "a calculated one from the Alexandria database"}, "values": {"mean_charges_e": {"Sr": 1.39, "Mg": 1.41, "In": -0.63, "Ga": -0.55}, "charges_of_unlike_sites_e": {"In1": -0.15, "In2": -0.15, "In3": -1.11, "Ga1": -0.51, "Ga2": -0.57}, "mean_basin_volumes_Å3": {"Sr": 21.3, "Mg": 8.5, "In": 31.5, "Ga": 25.6}}, "ground_state": {"method": "r²SCAN", "program": "our DFT code", "energy_above_hull_meV_per_atom": 37, "magnetic_order": "none"}, "run_times": {"this_property": ["Our DFT code, r²SCAN single point with Bader charges (10 atoms, 384 k-points): 44 s on 4 vCPUs (AMD EPYC)."]}}